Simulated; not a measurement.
{"formula": "DyVO4", "space_group": "I4_1/amd", "property": "relaxed structure and ground state", "method": {"name": "HSEsol", "program": "our DFT code", "in_general": "The crystal is relaxed with density functional theory in our DFT code, a plane-wave PAW code, using HSEsol, a hybrid of PBEsol with a quarter of exact exchange at short range, with spin. DFT starts from a learned potential's guess (PET-MAD or PET-OMat) where that lies near the starting structure, and from the starting structure too where the guess goes far. A few collinear magnetic orders are tried wherever a moment survives, and the relaxation keeps the starting symmetry unless such an order lowers it. All this is at 0 K, for perfectly ordered crystals, without zero-point energy, spin–orbit coupling, a Hubbard U or long-range dispersion forces. Here r²SCAN relaxes each crystal first and searches its magnetic orders. HSEsol then relaxes it again on a coarser k-mesh, and its energy is corrected to the usual mesh by the change that r²SCAN shows between the two. In HSE06, where we tested it, that leaves an error of about 2 meV per atom in an insulator, and up to 20 in a metal. Where both functionals give a crystal no moments and a gap of over 0.15 eV, and r²SCAN shows that the coarser mesh displaces its structure, that is corrected in the same way.", "caveats": ["Holding 4f in the core can leave false steps in formation energy against La and Lu, which keep it in the valence. We haven't measured them in HSEsol. A frozen 4f shell overstates the lanthanides' contraction. In our r²SCAN tests against measured cells, insulators' volumes were typically 2% too large with Pr or Nd and 1 to 2% too small with Dy to Tm, against 0.5% too large with Y, La or Lu.", "HSEsol keeps HSE06's screening length, which HSE06's authors chose partly by its agreement with 13 solids' measured band gaps, and this crystal may have been among them.", "Our PAW files hold the 4f electrons of Dy in the core, as those of a trivalent ion, so its 4f moments and levels are left out unless a method treats that shell by name."]}, "notes": ["Dy is calculated as trivalent, with its 4f electrons held in the core, so their moment and levels are left out. Its PAW file is pslibrary's, regenerated by Quantum ESPRESSO 7.5's atomic code with an added f projector that was set by agreement with VASP.", "Holding 4f in the core can leave false steps in formation energy against La and Lu, which keep it in the valence. We haven't measured them in HSEsol. A frozen 4f shell overstates the lanthanides' contraction. In our r²SCAN tests against measured cells, insulators' volumes were typically 2% too large with Pr or Nd and 1 to 2% too small with Dy to Tm, against 0.5% too large with Y, La or Lu."], "values": {"volume_Å3_per_atom": 12.9, "density_g_per_cm3": 5.95, "formation_energy_eV_per_atom": -3.225, "band_gap_eV": 4.58, "least_direct_gap_eV": 4.58, "magnetic_order_without_4f_moments": "none"}, "structure": {"origin_choice": 2, "cell": {"a": 7.064, "c": 6.206}, "sites": [["Dy", "4a", 0, 0.75, 0.125], ["V", "4b", 0, 0.25, 0.375], ["O", "16h", 0, 0.0666, 0.201]], "relaxed_in": "HSEsol", "starting_structure": "a measured one from the Crystallography Open Database", "before_relaxation": {"space_group": "I4_1/amd", "origin_choice": 2, "cell": {"a": 7.143, "c": 6.313}, "sites": [["Dy", "4a", 0, 0.75, 0.125], ["V", "4b", 0, 0.25, 0.375], ["O", "16h", 0, 0.065, 0.199]]}}, "measured": ["Measured at an unlisted temperature: a = 7.143 Å and c = 6.313 Å (Fuess and Kallel, Journal of Solid State Chemistry 5, 11, 1972; COD 1526060). The relaxed volume is 3.9% smaller. In the measured cell, the relaxed fractional coordinates put every atom within 0.02 Å of its measured place."], "notes_on_the_results": {"notes": ["Relaxed DyVO₄: space group I4_1/amd, 12 atoms in the primitive cell, 12.90 Å³ per atom, 5.95 g/cm³", "Neighbours: Dy has 8 O (4 at 2.29 and 4 at 2.40 Å) [distorted DyO₈ triangular dodecahedron]. V has 4 O at 1.69 Å [VO₄ tetrahedron, angles 100 to 114°]. O has 1 V at 1.69 Å and 2 Dy at 2.29 and 2.40 Å. The shortest Dy–V distance is 3.10 Å, Dy–Dy 3.86 Å and V–V 3.86 Å.", "Formation energy: −3.225 eV per atom, from hcp Dy (space group P6_3/mmc, with weak antiferromagnetic 5d moments in HSEsol), bcc V (space group Im-3m, ferromagnetic in the lowest state that our search found in HSEsol, unlike the real metal) and O₂ molecules.", "Magnetism: no moments. Dy's 4f moment is left out, since its 4f electrons are held in the core.", "r²SCAN had relaxed the crystal to 13.25 Å³ per atom.", "Band gap (HSEsol): 4.58 eV, direct, at Γ. On this structure r²SCAN's gap is 3.48 eV, and direct."]}, "run_times": {"this_calculation": ["Our DFT code, r²SCAN single point, 4 runs (12 atoms): from 3 s (3×3×3 k-mesh) to 10 s (4×4×4 k-mesh, spin-polarised) on 4 vCPUs (AMD EPYC), summing to 25 s.", "Our DFT code, r²SCAN relaxation (12 atoms, 4×4×4 k-mesh, 5 steps): 16 s on 4 vCPUs (AMD EPYC).", "Our DFT code, HSEsol relaxation (12 atoms, 3×3×3 k-mesh, 5 steps): 92 s on 16 vCPUs (AMD EPYC).", "Our DFT code, r²SCAN single point with band energies, 3 runs (12 atoms, 4×4×4 k-mesh): from 5 s (bands at 9 k-points) to 11 s (bands at 60 k-points) on 4 vCPUs, summing to 22 s.", "Our DFT code, HSEsol single point with band energies (12 atoms, 32 k-points, bands at 1 k-point): 12 s on 16 vCPUs (AMD EPYC).", "Together these used 32 vCPU-minutes."]}}